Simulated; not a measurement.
{"film": "amorphous In–Ga–Zn oxide (In:Ga:Zn = 2:1:1)", "defect": "an added water molecule", "series": "Water molecules in amorphous In–Ga–Zn oxide (In:Ga:Zn = 2:1:1), from site to site", "method": "Plane-wave PAW DFT in our DFT code, at the one k-point (¼, ¼, ¼) and at the film's own fixed lattice. r²SCAN found the structures, with the middle of a smooth cutoff at 330 eV in the searches and then at 540 eV. HSE06, DD-PBE0 and HISS are single points at those structures, at 510 eV. DD-PBE0 has 1/ε∞ = 0.267 of exact exchange, by the film's calculated ε∞, and HISS is a double range-separated hybrid. An even number of electrons was relaxed without spin, and then tested for a lower magnetic state in r²SCAN, but not in the hybrids. \"HSE06, relaxed\" is no single point, but has each structure converged again in HSE06. At each charge DFT relaxed starting structures about the site. Where a first round of those gave a form of the wanted sort, with an even number of electrons, a learned potential proposed more. The lowest form of that sort was taken, which needn't be the lowest in the cell. Where hops were searched, it then settled, step by step, into any lower minimum that it reaches with its charge kept, either over less than 0.2 eV or, if that minimum is no hop away, by a way no higher than its lowest hop. The film wasn't annealed about it. Only the neutral molecule was searched, whole or split into two hydroxyls. For those, each H in turn was also tried on every O within 6 Å of the chosen one, so they needn't be neighbours. The first starts lay within about 3.5 Å of the chosen O, and were followed wherever they relaxed to. No dispersion correction was added, which would lower a molecule's energy in the film. Its turning and rattling are treated as harmonic vibrations, which is crude in a wide void. A formation energy counts from the free molecule at rest. The edges are from a 2×2×2 mesh through Γ. Electrons that spread over more than a quarter of the atoms are the band's, and give no value. Atoms' charges and spins, lengths and harmonic wavenumbers are r²SCAN's, the last with all but the defect's own atoms held. A free energy adds the ideal gases, those atoms' modes and an O₂'s spin states, less the chosen O's three modes for each O of the film that those atoms include or replace, and no other change in the film's vibrations or edges. To see whether the glass itself had relaxed, each of r²SCAN's forms was undone and relaxed, which can miss a gain. A form one hop away wasn't, and may include one. It's the end of a hop that was recorded, and others may end lower. In, Ga and Zn count as bonded to O, F or N within 2.65, 2.35 and 2.5 Å, and to Cl within 0.35 more. Two anions are bonded within 2.1 Å, or 2.3 with Cl. A metal's count of O leaves out an added O₂. Its bond to O is broken or made if it passes that length by 0.15 Å on both sides. Coordinates are in Å from the middle of the defect's anions, or from the O that has most of a lone hole, as are a form's distances to the chosen site and to other forms. The film's change leaves out any atom that is added or taken out, with its bonds.", "film's_making": "The film is modelled by 8 cubic, periodic and stoichiometric cells of 171 atoms, with no surface and no hydrogen of their own. A learned potential cooled each from a melt, at 10 K/ps from 1,900 to 700 K, at no pressure. r²SCAN relaxed the cells to zero pressure, though a cube keeps a shear stress of about 1 GPa, and aged them: it put a vacancy (neutral, and +2) or a proton at each O, or a hydride beside each metal atom, relaxed, undid that and relaxed again, and kept any form that was over 0.04 eV lower with no O–O or metal–metal bond. A wider search can still find lower ones. A sputtered or ALD film isn't made so, and its structure may differ.", "known_errors": "At 30 sites of ten such defects in three compositions, r²SCAN's search was repeated with up to twice the starts and other random shakes. Of their 55 forms, 51 kept their energy within 0.05 eV. The other four differed by 0.3 to 0.5 eV (20 to 35% of r²SCAN's mean gap), two each way, so a search can miss a lower form. In cells four times as large, relaxed again in r²SCAN at the lower cutoff and with no new search, 55 formation energies moved by 0.13 eV, and 39 levels by 0.12 (root mean squares; both about 9% of that gap). Those of charged added O, of two holes and of two trapped electrons moved by up to 0.5. At the same structures, 16 r²SCAN levels differed in VASP by 0.04 eV, and 47 formation energies by 0.08 (root mean squares; 3 and 6% of that gap).", "lab_check": "No energy or level of this defect in an amorphous film was compared with a measurement, so those and their trends with composition are unchecked. In crystals, the enthalpies of making Zn(OH)₂, GaOOH and In(OH)₃ from their metals' oxides and water vapour were compared with measured ones, at 298 K and with r²SCAN's harmonic modes. HSE06's were 20% off (0.14 eV for each H₂O; a root mean square), within our bar of 0.2 eV, DD-PBE0's 19%, HISS's 18% and r²SCAN's 6%. HSE06's changes between metals were off by 97% of the measured changes (0.2 eV), which misses our bar of 50%, mostly as it binds GaOOH's water too weakly. The other hybrids' were about as far off, and r²SCAN's by 25%.", "cell": {"atoms": "In36 Ga18 Zn18 O99", "side_Å": 13.01, "film's_density_g/cm³": 6.1}, "site": "cell 2, site 105, an O that was chosen beside its cell's widest void", "cell's_gap_eV": {"r²SCAN": 1.25, "HSE06": 2.3, "DD-PBE0": 3.16, "HISS": 3.23, "HSE06, relaxed": 2.42}, "charges": [{"charge": "0", "starting_structures": "175", "it_is": "two hydroxyls", "its_anions": [{"atom": "O", "its_metals_(and_how_many_O_each_has)": "Ga at 1.86 Å (4 O), Zn at 1.95 Å (5 O)", "Bader_charge_e": -1.29}, {"atom": "O", "its_metals_(and_how_many_O_each_has)": "Ga at 2.03 Å (5 O), Zn at 2.05 Å (4 O), In at 2.21 Å (5 O)", "Bader_charge_e": -1.29}], "hydrogen": [{"nearest_O_Å": 1.009, "next_O_Å": 1.53, "between_those_O_Å": 2.54, "nearest_O's_metals": "Ga at 1.86 Å (4 O), Zn at 1.95 Å (5 O)", "other_H_Å": 8.349, "Bader_charge_e": 0.62}, {"nearest_O_Å": 0.986, "next_O_Å": 1.89, "between_those_O_Å": 2.81, "nearest_O's_metals": "Ga at 2.03 Å (5 O), Zn at 2.05 Å (4 O), In at 2.21 Å (5 O)", "other_H_Å": 8.349, "Bader_charge_e": 0.63}], "from_the_chosen_site_Å": 1.9, "film's_change": {"furthest_move": "Zn by 0.95 Å", "move_over_0.5_Å": "1 Zn and 1 O", "bonds_broken": "1 Zn–O", "bonds_made": "1 Zn–O"}, "atoms_within_3.5_Å_xyz": "Zn 0.04 0.54 0.64; O 1.37 -0.17 -0.64; O -1.83 -0.07 0.52; O 0.12 2.26 -0.38; O 0.65 -0.20 2.36; O -0.60 -1.99 -1.78; In -1.97 -2.06 -0.10; In 0.57 -0.48 -2.79; O 0.03 -2.85 0.66; In 1.67 -1.90 1.77; In 2.09 1.85 -1.37; Zn -1.72 2.11 -1.58; O -0.94 0.98 -3.01; Ga 0.93 -2.99 -1.13; Ga -2.90 1.28 1.20; Zn 3.21 -0.91 -0.84", "its_own_atoms'_wavenumbers_cm⁻¹": [3339, 2810, 1244, 1112, 982, 760, 546, 421, 397, 384, 361, 295], "formation_energy_eV": {"r²SCAN": -0.94, "HSE06": -0.56, "DD-PBE0": -0.59, "HISS": -0.65, "HSE06, relaxed": -0.56}, "to_add_for_a_free_energy_eV": {"against": "0.01 bar of H₂O", "100 °C": 0.88}, "lowest_form_of_the_other_sort": {"it_is": "a whole molecule", "its_anions": [{"atom": "O", "its_metals_(and_how_many_O_each_has)": "In at 2.39 Å (6 O)", "Bader_charge_e": -1.26}], "hydrogen": [{"nearest_O_Å": 1.001, "next_O_Å": 1.66, "between_those_O_Å": 2.65, "nearest_O's_metals": "In at 2.39 Å (6 O)", "other_H_Å": 1.541, "Bader_charge_e": 0.63}, {"nearest_O_Å": 0.974, "next_O_Å": 2.08, "between_those_O_Å": 2.94, "nearest_O's_metals": "In at 2.39 Å (6 O)", "other_H_Å": 1.541, "Bader_charge_e": 0.6}], "from_the_chosen_site_Å": 2.89, "film's_change": {"furthest_move": "O by 0.54 Å", "move_over_0.5_Å": "1 O"}, "its_own_atoms'_wavenumbers_cm⁻¹": [3579, 3020, 1659, 891, 752, 557, 305, 271, 217], "formation_energy_eV": {"r²SCAN": -0.28, "HSE06": 0.09, "DD-PBE0": 0.07, "HISS": 0.01, "HSE06, relaxed": 0.1}, "to_add_for_a_free_energy_eV": {"against": "0.01 bar of H₂O", "100 °C": 0.84}}}], "two_hydroxyls_over_the_whole_molecule_eV": {"r²SCAN": -0.66, "HSE06": -0.65, "DD-PBE0": -0.66, "HISS": -0.66, "HSE06, relaxed": -0.66}, "note_on_the_runs": "A run of rough relaxations has up to four, with the time of all and the steps of the longest.", "run_times": ["rough r²SCAN relaxations of a search, in our DFT code, 47 runs (171 to 174 atoms): 211 to 3,125 s each on 4 vCPUs (AMD EPYC, Intel Xeon).", "relaxations with a learned potential, and not DFT (174 atoms): 10 s on one shared H100.", "r²SCAN relaxation and single point, in our DFT code, 3 runs (171 to 174 atoms): 178 to 267 s each on 8 vCPUs (AMD EPYC).", "single points in HSE06, DD-PBE0, HISS, with the search for lower states, in our DFT code, 3 runs (171 to 174 atoms): 45 to 55 s each on one H100.", "HSE06 relaxation and single point, in our DFT code, 2 runs (174 atoms): 29 to 38 s each on one H100.", "r²SCAN force constants by finite differences, in our DFT code, 3 runs (171 to 174 atoms): 541 to 3,249 s each on 8 vCPUs (Intel Xeon).", "the molecule H₂O in each method, with its modes, in our DFT code (3 atoms): 161 s on 8 vCPUs (AMD EPYC).", "rough r²SCAN relaxations of a search, in our DFT code (171 atoms): 37 s on 8 vCPUs (AMD EPYC).", "HSE06 relaxation and single point, in our DFT code (171 atoms): 21 s on one H200.", "single points in r²SCAN, HSE06, DD-PBE0, HISS, with the search for lower states, in our DFT code (171 atoms): 126 s on one H200.", "single points in HSE06, with the search for lower states, in our DFT code (171 atoms): 46 s on one H200."]}